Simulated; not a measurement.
{"formula": "BiCdI", "space_group": "P2_1/m", "property": "effective masses", "method": {"name": "r²SCAN+rVV10 without spin–orbit coupling or phonons, as the bare bands' conductivity masses, averaged over each edge's carriers at 300 K", "program": "The DFT code and BoltzTraP2 26.3.1"}, "notes": ["The layers lie in the bc plane.", "A carrier's mass is the harmonic mean over directions.", "The distance to the next band is the least at one k-point, among the states within 0.1 eV of the edge.", "Spin–orbit coupling on its heavy atoms can change the masses markedly.", "Coordinates of k are in the reciprocal axes of the conventional cell.", "The remaining notes are on the crystal's structure and ground state.", "The ground state's two gaps alone don't show whether spin–orbit coupling has inverted the bands.", "Without spin–orbit coupling, the gap in r²SCAN+rVV10 of a compound of Pb, Bi or Po can be far wider than the real one, as it is in PbTe and Bi₂Te₃.", "With spin–orbit coupling a gap in r²SCAN+rVV10 is usually too narrow, unless the bands are inverted, so it needn't be nearer the real one than the gap without."], "caution": "Some of these results are doubtful; see the notes after them.", "values": {"electron_mass_mₑ": 0.21, "electron_masses_by_direction_mₑ": {"along b": 0.14, "at 20° from [101]": 0.23, "at 13° from [10−1]": 0.37}, "electron_mass_within_layers_mₑ": 0.19, "electron_density_of_states_mass_mₑ": 0.34, "effective_density_of_conduction_states_at_300_K_per_cm3": 5e+18, "conduction_bottom_at": "near k = (0.27, 0, 0.15)", "distance_to_the_next_conduction_band_eV": 0.75, "hole_mass_mₑ": 0.6, "hole_masses_by_direction_mₑ": {"at 19° from a": 0.35, "along b": 0.54, "at 19° from the normal to the ab plane": 3.6}, "hole_mass_within_layers_mₑ": 0.69, "hole_density_of_states_mass_mₑ": 1.2, "effective_density_of_valence_states_at_300_K_per_cm3": 3.2e+19, "valence_top_at": "near k = (0.46, 0, −0.15)", "distance_to_the_next_valence_band_eV": 0.36}, "structure": {"cell": {"a": 5.231, "b": 4.407, "c": 9.543, "beta": 103.4}, "sites": [["Bi", "2e", 0.1991, 0.25, 0.0526], ["Cd", "2e", 0.0378, 0.25, 0.3138], ["I", "2e", 0.3125, 0.25, 0.6252]], "relaxed_in": "r²SCAN+rVV10", "starting_structure": "a calculated one from the Alexandria database"}, "ground_state": {"method": "r²SCAN+rVV10", "program": "dft", "energy_above_hull_meV_per_atom": 41, "magnetic_order": "none"}, "notes_on_the_results": {"notes": ["Spin–orbit coupling may invert these bands, which would make these masses false."], "on_the_method": {"known_error": "Spin–orbit coupling takes much of this crystal's gap, so these masses can be far off, which our tests don't cover."}}, "run_times": {"this_property": ["r²SCAN+rVV10 single point with band energies, 3 runs (6 atoms, 48 k-points): from 6 s (bands at 2 k-points) to 15 s (bands at 36 k-points) on 4 vCPUs (Intel Xeon), summing to 36 s.", "r²SCAN+rVV10 single point with band energies, 4 runs (6 atoms, 48 k-points): from 8 s (bands at 249 k-points) to 16 s (bands at 320 k-points) on 16 vCPUs (Intel Xeon), summing to 45 s.", "BoltzTraP2, band interpolation and Boltzmann transport (6 atoms, 3 bands, 597 irreducible k-points): 24 s on 4 vCPUs (Intel Xeon).", "Together these used 16 vCPU-minutes."]}}